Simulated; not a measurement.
{"fragment": "Co(CH3N(CH2)CH2CH2N(CH3)CH3)", "formula": "CoC6H15N2", "face": "CoSi₂(111)", "about": "Part of a network of reactions for the thermal atomic layer deposition of CoSi2 on itself. The slab was cut from the crystal at rev-vdW-DF2's lattice (a = 5.349 Å), and is 10.7 Å thick, with its lowest 50% of atoms held and Si outermost. In rev-vdW-DF2 it had the lowest surface energy of 18 endings of 9 low-index faces that aren't polar, each in its smallest cell, at chemical potentials midway between those of the film's equilibria with its two neighbouring solids. In rev-vdW-DF2's tests of this slab with Cl, CO and an adatom, a finer k-mesh than the energies' moved an energy of adsorption by up to 0.02 eV (1.6%), a wider cell (where the site was the same) by 0.01 eV (1.2%), and more held layers by 0.09 eV (7.5%), where the percentages are of those energies' mean size.", "method": "Plane-wave PAW DFT. rev-vdW-DF2 made the structures and vibrations, from starts that learned potentials proposed, and r²SCAN+rVV10, optB88-vdW and RPBE are single points on those structures. optB88-vdW is close kin to rev-vdW-DF2, so their agreement shows little, and RPBE has no dispersion, so it binds large fragments too weakly. A star marks what is adsorbed. Each fragment is alone in its cell on a clean face, where a film that grows is crowded and rough. Energies are electronic, with no zero-point energy unless they say so. The slab is Co36Si72, with its lowest 54 atoms held, in a cell of 1.12 nm² by 27.5 Å, with a dipole correction. Its k-mesh is 2×2 shifted for structures and 3×3 shifted for energies, which are extrapolated from a Gaussian smearing of 0.2 eV. Each energy had a search for lower electronic states. rev-vdW-DF2's also tested for a magnet, and the other methods have spin only where it found one. Free molecules and solids were relaxed in rev-vdW-DF2 too, in cells and meshes of their own, and each method has one cutoff for them and the slab. Atoms count as bonded within 1.22 times the sum of their covalent radii plus 0.1 Å, and hollows of different stacking aren't told apart. Wavenumbers are with the slab held still, so by the reduced mass the stretch of a bond to one of its atoms is too low, by up to about half where that atom is much the lighter.", "search": "The learned potential PET-MAD relaxed 112 starts, which were made by docking it at random sites. It then tried 96 changes to the lowest. Another learned potential relaxed 144 more starts. DFT relaxed 5 of the proposed structures.", "known_errors": ["Against 9 binding energies of H, O and small molecules on Ru, Rh and Ir, derived from measurements, the mean absolute error was 0.33 eV (29% of the mean size) in rev-vdW-DF2, 0.49 (43%) in r²SCAN+rVV10, 0.33 (29%) in optB88-vdW and 0.29 (25%) in RPBE. In rev-vdW-DF2, all of them were too strong. RPBE's error is mostly that of NH₃ and two alkanes, which it binds too weakly or not at all. In rev-vdW-DF2, 7 differences between them of over 0.2 eV (0.61 on average) were 25% off, and 100% had the right sign. So rev-vdW-DF2 missed our pass mark (0.2 eV and 25%, with differences under 50% off and 85% right in sign). Trends between faces are barely tested. No measured case had a halogen, a precursor or a large ligand, or was on Mo or a compound.", "In all 26 whole reactions that were checked against tabulated enthalpies (of metal halides, carbonyls and RuO₄), all four methods put the way from the gaseous precursor to the film too far uphill, by a mean 1.6 to 1.9 eV a molecule (47% to 57% of the mean size). Their spread doesn't show this error, and how it's shared among the steps is unknown.", "A random 75 early fragments were searched again, about three times as hard and from another seed. In rev-vdW-DF2 that found a state over 0.1 eV lower (3% of a mean formation energy) in 6 of them, by at most 0.8 eV. The larger ones among them had had about 50 to 65 starts on PET-MAD, where later ones have 112."], "first_starts_that_became_something_else_on_PET-MAD": {"CoH(CH3N(CH)CH2CH2N(CH3)CH3)*": 8, "CoH(CH3N(CH3)CH2CH2N(CH2)CH2)*": 1}, "formation_energy_eV": {"reaction": "Co(solid) + 6 CH4(g) + 2 NH3(g) → Co(CH3N(CH2)CH2CH2N(CH3)CH3)* + 7.5 H2(g)", "rev-vdW-DF2": 4.18, "r²SCAN+rVV10": 4.88, "optB88-vdW": 4.15, "RPBE": 7.06, "range": "2.91 eV, 57% of their mean size (0.73 eV without RPBE)", "signs": "agree"}, "in_rev-vdW-DF2": {"bonded": "Co to 3 Co and 4 Si; N to 1 Si", "bonds_to_the_slab_Å": {"Co1–Si(s)": [2.31, 2.32, 2.36, 2.38], "Co1–Co(s)": [2.59, 2.66, 2.69], "N16–Si(s)": [2.29]}, "own_bonds_Å": {"Co1–C2": 1.95, "Co1–N5": 1.99, "C2–N5": 1.42, "N5–C6": 1.47, "N5–C10": 1.48, "C10–C13": 1.53, "C13–N16": 1.5, "N16–C17": 1.48, "N16–C21": 1.48}, "bader_charge_e": 0.09, "bader_charges_e": {"Co1": 0.05, "C2": 0.2, "N5": -1.0, "C6": 0.31, "C10": 0.31, "C13": 0.28, "N16": -1.0, "C17": 0.28, "C21": 0.29}, "work_function_eV": {"clean": 5.15, "with_it": 3.2}, "d_band_centre_of_the_bonded_atoms_when_clean_eV": -1.26, "largest_move_of_a_slab_atom_Å": 0.11, "wavenumbers_cm-1": "62 73 80 105 148 157 175 190 198 213 241 250 264 291 310 320 347 416 429 454 484 502 536 699 758 800 854 949 971 988 1012 1032 1049 1050 1077 1116 1147 1150 1193 1225 1244 1275 1305 1337 1380 1391 1395 1408 1411 1420 1428 1432 1433 1442 1443 1451 1456 2891 2894 2899 2904 2908 2946 2994 2995 3005 3009 3016 3034 3041 3046 3081", "poses_and_their_eV_above_it_on_the_structures_mesh": [["Co to 3 Co and 4 Si; N to 1 Si", 0.0], ["Co to 3 Co and 4 Si; C to 1 Si; N to 1 Si", 0.25], ["Co to 3 Co and 4 Si; C to 1 Si", 0.26], ["Co to 3 Co and 4 Si; C to 1 Co; N to 1 Si", 0.33], ["Co to 2 Co and 4 Si; C to 1 Si", 0.34]], "structure_Å": "Co1 0.00 0.00 0.83; C2 0.12 0.78 2.60; H3 -0.61 1.55 2.84; H4 1.12 0.96 3.03; N5 -0.34 -0.56 2.71; C6 0.58 -1.52 3.35; H7 1.60 -1.31 3.01; H8 0.51 -1.43 4.45; H9 0.33 -2.54 3.04; C10 -1.76 -0.72 3.09; H11 -1.85 -0.45 4.16; H12 -2.31 0.02 2.50; C13 -2.31 -2.13 2.85; H14 -1.70 -2.65 2.10; H15 -2.24 -2.72 3.79; N16 -3.72 -2.18 2.37; C17 -4.30 -3.48 2.77; H18 -4.39 -3.54 3.87; H19 -5.30 -3.59 2.32; H20 -3.67 -4.30 2.40; C21 -4.58 -1.11 2.90; H22 -4.54 -1.08 4.01; H23 -4.29 -0.13 2.50; H24 -5.61 -1.30 2.57; Si(s) 0.03 -0.06 -1.53; Co(s) 1.92 -1.14 -0.68; Co(s) 0.04 2.11 -0.68; Co(s) -1.85 -1.13 -0.72; Si(s) 0.04 -2.24 0.00; Si(s) -1.90 1.05 0.04; Si(s) 1.95 1.03 0.10; Si(s) -3.75 -2.20 0.08"}, "run_times": ["a search for a fragment's poses with the learned potential PET-MAD (132 atoms): 1,913 s on 16 vCPUs (Intel Xeon).", "relaxations with a learned potential, and not DFT (132 atoms): 39 s on one shared H100.", "rev-vdW-DF2 relaxation of a slab, 6 runs (108 to 132 atoms): 32 to 454 s each on 16 vCPUs (AMD EPYC, Intel Xeon).", "rev-vdW-DF2 single point on a slab, with a search for lower electronic states, 3 runs (108 to 132 atoms): 19 to 717 s each on 16 vCPUs (AMD EPYC, Intel Xeon).", "r²SCAN+rVV10 single point on a slab, with a search for lower electronic states, 2 runs (108 to 132 atoms): 115 to 535 s each on 16 vCPUs (AMD EPYC, Intel Xeon).", "optB88-vdW single point on a slab, with a search for lower electronic states, 2 runs (108 to 132 atoms): 45 to 86 s each on 16 vCPUs (AMD EPYC).", "RPBE single point on a slab, with a search for lower electronic states, 2 runs (108 to 132 atoms): 34 to 44 s each on 16 vCPUs (AMD EPYC, Intel Xeon).", "rev-vdW-DF2 force constants of an adsorbate by finite differences in the DFT code, 4 runs (132 atoms): 870 to 1,760 s each on 16 vCPUs (AMD EPYC, Intel Xeon)."]}